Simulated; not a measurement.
{"formula": "Sr2YPtO6", "space_group": "P2_1/c", "property": "electric field gradients and quadrupole couplings", "method": {"name": "r²SCAN", "program": "dft", "known_error": "In our tests on 74 crystals, none a known magnet or with a U, 83 quadrupole couplings lay typically 10% from the measured ones, but small ones can be far off, and in four salts with nearly degenerate d orbitals Fe's Mössbauer splittings were mostly 1.6 to 3 times too large."}, "notes": ["The gradients are for atoms at rest. Vzz is the tensor's principal value of largest size. A coupling is the size of eQVzz/h, for the isotope's tabulated quadrupole moment Q (Stone, IAEA, INDC(NDS)-0833, 2021). A site's number counts its element's sites in the structure's order.", "Spin–orbit coupling is left out, which can move the gradients at and beside Pt. In our tests it moved some heavy elements' by next to nothing, and Bi's in Bi₂Se₃ by over half.", "The gradients are those of the magnetic state, whose order, uneven filling of the orbitals or slight distortion can give a site a gradient or an asymmetry that the structure's symmetry forbids. Where it makes a site's atoms differ, the largest is given. An NQR line leaves out the hyperfine field of that order, which would split it.", "The remaining notes are on the crystal's structure and ground state.", "Without a U, r²SCAN can turn an insulating oxide or halide with moments into a metal.", "r²SCAN can give a metal moments that are too large, or that the real one lacks, and can choose the wrong order."], "caution": "Some of these results are doubtful; see the notes after them.", "values": {"sites": {"Sr": {"Vzz_1e21_V_per_m2": -4.21, "asymmetry": 0.58, "isotope": "87Sr", "quadrupole_coupling_size_MHz": 31.0, "highest_NQR_line_MHz": 5.03}, "Y": {"Vzz_1e21_V_per_m2": 0.85, "asymmetry": 0.48}, "Pt": {"Vzz_1e21_V_per_m2": null}, "O1": {"Vzz_1e21_V_per_m2": 10.0, "asymmetry": 0.14, "Vzz_axis": "towards a neighbouring Pt", "isotope": "17O", "quadrupole_coupling_size_MHz": 6.22, "highest_NQR_line_MHz": 1.86}, "O2": {"Vzz_1e21_V_per_m2": 10.0, "asymmetry": 0.15, "Vzz_axis": "towards a neighbouring Pt", "isotope": "17O", "quadrupole_coupling_size_MHz": 6.21, "highest_NQR_line_MHz": 1.86}, "O3": {"Vzz_1e21_V_per_m2": 9.99, "asymmetry": 0.27, "Vzz_axis": "towards a neighbouring Pt", "isotope": "17O", "quadrupole_coupling_size_MHz": 6.19, "highest_NQR_line_MHz": 1.83}}}, "structure": {"cell": {"a": 5.785, "b": 5.818, "c": 9.995, "beta": 124.99}, "sites": [["Sr", "4e", 0.2585, 0.0339, 0.7508], ["Y", "2a", 0, 0, 0], ["Pt", "2d", 0.5, 0, 0.5], ["O", "4e", 0.1941, 0.0161, 0.2644], ["O", "4e", 0.2666, 0.7023, 0.0371], ["O", "4e", 0.3392, 0.2284, 0.0381]], "relaxed_in": "r²SCAN", "starting_structure": "a calculated one from the Alexandria database"}, "ground_state": {"method": "r²SCAN", "program": "dft", "energy_above_hull_meV_per_atom": 0, "magnetic_order": "ferromagnetic"}, "notes_on_the_results": {"notes": ["In 10²¹ V/m², Vzz comes out as −4.39 (asymmetry 0.29) at Pt. That isn't given as a value, since it's what is left of large parts that cancel, on which our codes have disagreed.", "By Löwdin's projections, O1's p orbital along the axis of Vzz holds 1.49 electrons, and the two across it 1.73 each on average; O2's p orbital along the axis of Vzz holds 1.49 electrons, and the two across it 1.73 each on average; O3's p orbital along the axis of Vzz holds 1.49 electrons, and the two across it 1.73 each on average. These counts move charge from anions to cations, so they compare only between sites with like neighbours, and to about 0.03 electron. In our tests such counts followed large changes of a gradient, but not always those of about 10%.", "At Sr and Y, a coarser mesh of k-points may change the gradient by up to a quarter, or by 0.04 × 10²¹ V/m² where it is small.", "The remaining notes are on the crystal's structure and ground state.", "The moments vanish in a run with spin–orbit coupling, so the magnetic order that is given may exist only without it."]}, "run_times": {"this_property": ["r²SCAN single point with electric field gradients, 2 runs (20 atoms, spin-polarised): 55 s (350 k-points) and 2.1 min (672 k-points) on 16 vCPUs (AMD EPYC).", "r²SCAN single point (20 atoms, 480 k-points, spin-polarised): 1.8 min on 16 vCPUs (AMD EPYC).", "Together these used 78 vCPU-minutes."]}}